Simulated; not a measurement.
{"formula": "K4La3BiO8", "space_group": "R-3m", "property": "electric field gradients and quadrupole couplings", "method": {"name": "r²SCAN", "program": "dft", "known_error": "In our tests on 74 crystals, 83 quadrupole couplings of various elements lay typically 10% from the measured ones, and within 25% four times in five, though small ones can be far off."}, "notes": ["The gradients are for atoms at rest. Vzz is the tensor's principal value of largest size. A coupling is the size of eQVzz/h, for the isotope's tabulated quadrupole moment Q (Stone, IAEA, INDC(NDS)-0833, 2021, and for Bi arXiv:2503.19488). A site's number counts its element's sites in the structure's order. The gradients are calculated with harder PAW data than usual, which can change the gradients at elements other than Bi by about a tenth.", "Spin–orbit coupling is left out, which can move the gradients at and beside Bi. In our tests it moved some heavy elements' by next to nothing, and Bi's in Bi₂Se₃ by over half.", "The remaining notes are on the crystal's structure and ground state.", "With spin–orbit coupling a gap in r²SCAN is usually too narrow, so it needn't be nearer the real one than the gap without."], "structure": {"cell": {"a": 7.361, "c": 18.676}, "sites": [["K", "3a", 0, 0, 0], ["K", "9e", 0.5, 0, 0], ["La", "9d", 0.5, 0, 0.5], ["Bi", "3b", 0, 0, 0.5], ["O", "6c", 0, 0, 0.2308], ["O", "18h", 0.1671, 0.8329, 0.1009]], "relaxed_in": "r²SCAN", "starting_structure": "a calculated one from the Alexandria database"}, "values": {"sites": {"K1": {"Vzz_1e21_V_per_m2": -1.82, "asymmetry": 0.0, "isotope": "39K", "quadrupole_coupling_size_MHz": 2.65, "highest_NQR_line_MHz": 1.33}, "K2": {"Vzz_1e21_V_per_m2": -2.38, "asymmetry": 0.08, "isotope": "39K", "quadrupole_coupling_size_MHz": 3.47, "highest_NQR_line_MHz": 1.74}, "La": {"Vzz_1e21_V_per_m2": 18.3, "asymmetry": 0.06, "isotope": "139La", "quadrupole_coupling_size_MHz": 91.0, "highest_NQR_line_MHz": 19.5}, "Bi": {"Vzz_1e21_V_per_m2": 1.08, "asymmetry": 0.0, "Vzz_axis": "along c", "isotope": "209Bi", "quadrupole_coupling_size_MHz": 11.0, "highest_NQR_line_MHz": 1.83}, "O1": {"Vzz_1e21_V_per_m2": 1.21, "asymmetry": 0.0, "isotope": "17O", "quadrupole_coupling_size_MHz": 0.75, "highest_NQR_line_MHz": 0.225}, "O2": {"Vzz_1e21_V_per_m2": 4.59, "asymmetry": 0.24, "isotope": "17O", "quadrupole_coupling_size_MHz": 2.84, "highest_NQR_line_MHz": 0.843}}}, "ground_state": {"method": "r²SCAN", "program": "dft", "energy_above_hull_meV_per_atom": 28, "magnetic_order": "none"}, "notes_on_the_results": {"notes": ["By Löwdin's projections, Bi's p orbital along the axis of Vzz holds 0.61 electrons, and the two across it 0.56 each on average. These counts move charge from anions to cations, so they compare only between sites with like neighbours, and to about 0.03 electron. In our tests an imbalance of under 0.2 electron followed the gradient poorly.", "The remaining notes are on the crystal's structure and ground state.", "Without spin–orbit coupling, a wide gap in r²SCAN of an oxide of Bi is typically within about 10% of the measured edge of absorption."]}, "run_times": {"this_property": ["r²SCAN single point with electric field gradients (16 atoms, 5×5×5 k-mesh, 800 eV cutoff): 21 s on 4 vCPUs (Intel Xeon).", "r²SCAN single point (16 atoms, 5×5×5 k-mesh): 27 s on 4 vCPUs (Intel Xeon).", "Together these used 3.2 vCPU-minutes."]}}